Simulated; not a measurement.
{"reaction": "[Ag(C₂H₂N₃)(H₂O)] + C₂H₂N₃⁻ ⇌ [Ag(C₂H₂N₃)₂]⁻ + H₂O", "what": "Binding of C₂H₂N₃⁻, to give Ag(I) with 2 × 1,2,4-triazole, at a net charge of −1", "ligand": {"name": "1,2,4-triazole", "as_a_neutral_molecule": "C₂H₃N₃", "SMILES_without_its_movable_protons,_and_with_its_donors_numbered": "c1[n:3]c[n-:1][n:2]1"}, "about": "An equilibrium in water at 25 °C and infinite dilution, of the sort that decides what wet etches, cleans and polishes dissolve and keep in solution. A complex here has one central atom, and is given in its lowest form found, with whatever number of bound waters that has. Ions and ligands are crossed to fill series, so many of these species would really precipitate, polymerise or react further, or form too slowly to be seen, and none of that is considered.", "series": ["Binding of C₂H₂N₃⁻, to give M(I) with 2 × 1,2,4-triazole, at a net charge of −1", "Binding of L, with a charge of −1, to give Ag(I) with 2 × L, at a net charge of −1", "Binding of C₂H₂N₃⁻, to give Ag(I) with n × 1,2,4-triazole, at a net charge of +1 − n"], "method": {"solvent": "There are two models of the water, both inside a continuum. The fuller one gives each solute 12 explicit outer waters, beyond any that are bound to its centre. The other has no outer waters. The continuum has no hydrogen bonds, and hydrates small or highly charged ions too weakly, so without outer waters a reaction that neutralises charge is often too favourable by many powers of ten.", "structures": "The learned potential OrbMol-v2, with a cheap continuum and corrections from DFT, searched the number of bound waters, the donors, the protons' places, the shape and the conformation. The lowest forms were then relaxed in B3LYP-D4 by PySCF, in C-PCM water with SMD's radii, with def2-SVP on H to F, def2-TZVP on heavier atoms (less the main groups' f functions), and diffuse functions on N, chalcogens and halogens. They were ranked by their free energy in ωB97M-V, the main method, less 8 kJ/mol for each bound water, which is our estimate of its gain from outer waters. The lowest was given outer waters, as were any close second and any likely form with one or two more bound waters, which may last only among outer ones. The lowest of those was then taken, by that method and the potential's vibrations, or by DFT's own where those were in doubt. It's used in every method. The model with no outer waters uses the form from which that cluster was begun, which needn't be its own lowest. Except under its clusters, a species is described below as it is with no outer waters.", "outer_waters": "The learned potential searched about 250 arrangements of the outer waters on that form, and B3LYP-D4 relaxed the whole of the likeliest cluster in which the solute keeps its protons and ligands. Its vibrations are from one-sided differences of DFT's forces, less the potential's estimate of their anharmonic error. A solute X has the chemical potential of X(H₂O)₁₂, less that of (H₂O)₁₂ at a twelfth of the liquid's concentration. One minimum so stands for the liquid's many arrangements. Bound waters may come off as it relaxes, which leaves more than 12 outer ones, and those further ones are subtracted at water's own chemical potential. The solute's conformation isn't searched again among the waters, so it may keep an inner hydrogen bond that they would really open. A free ligand, or an ion with only water's ligands, usually has the mean of two or three independent searches. Any CCSD(T) value with outer waters is ωB97M-V's, plus what CCSD(T) changes in the reaction without them, in which each proton is for this counted as H₃O⁺ less H₂O. There is none if a species has another form among the waters.", "free_energies": "All methods share the terms for nuclear motion: a rigid rotor with B3LYP-D4's unscaled harmonic vibrations, from differences of its forces, with Grimme's free-rotor entropy for modes under about 100 cm⁻¹. Small imaginary wavenumbers, which waters' nearly free turns often give, count as real. The terms include the spin's multiplicity and the symmetry number, which for a complex and its clusters is that of its donors on the nearest ideal polyhedron, halved if it's chiral and its ligand isn't. A linear complex has the whole molecule's, if that is larger. Other forms, conformers and orbital degeneracy aren't counted. Solutes are at 1 mol/L, and water is the pure liquid.", "energies": "Final energies are single points by PySCF, in the def2-TZVPD basis with density fitting, in SMD's continuum of water at 25 °C, with SMD18's radii for Br and I and at least 2 Å for each metal. Elements past Kr have def2's scalar-relativistic core potentials, and there is no other relativity, no spin–orbit coupling and no counterpoise correction. The second continuum is C-PCM, with 1.2 times the van der Waals radii (1.32 Å for H, and at least 2.4 Å for metals) and no surface tensions. The values in a vacuum are on the same structures. There most ions with two or more negative charges don't bind their last electrons, which only the basis holds in. CCSD(T) is a composite estimate of its basis limit in a vacuum, with ωB97M-V's solvation energy added: Hartree–Fock in quadruple zeta, MP2's correlation extrapolated from triple and quadruple zeta (both by PySCF), and Psi4's DLPNO-CCSD(T) less its local MP2 in triple zeta, with its normal cut-offs, but for a tight one on pairs and looser ones on triples. The bases are jun-cc-pV(n+d)Z for H, B to F and Al to Cl, cc-pwCVnZ for the d block, and aug-cc-pwCVnZ less its highest diffuse shell for the heavier p block, with core potentials from Cu on. The d block's outer cores and the heavier p block's d shells are correlated, and other cores are frozen. On 14 small reactions of ours, the local approximation was 0.014 eV (0.6% of their mean size) from canonical CCSD(T) on average, and at most 0.04 eV (3%), and bound every complex a little too weakly.", "water": "With outer waters, a water molecule's chemical potential is the step from (H₂O)₁₂ to (H₂O)₁₃, by the means of about 16 searches of each. Without them, it's that of one molecule in the continuum, at 55.34 mol/L.", "properties": "Charges, spins and Wiberg's bond orders are of ωB97M-V's orbitals in SMD, in intrinsic atomic orbitals that are built on the free atoms' Hartree–Fock orbitals. The frontier levels are that calculation's too, where the lowest empty one is often a diffuse state, and the dipole is about the centre of mass.", "tests": "Of 464 species that were searched again with twice the starts, 13 came out over 14 kJ/mol lower with outer waters, which is 2.5 powers of ten in a constant, and 13 as much higher. The largest fall was 25 kJ/mol. Of 925 searches of outer waters on ions that had several, 1 ended over 25 kJ/mol above their middle one, or the lower of two. Such a stray is left out, but wouldn't be noticed in a complex with a ligand, which nearly always has only one. In 189 reactions with no outer waters, ωB97M-V/def2-QZVPPD was 2.9 kJ/mol from the main method on average (4.2% of their free energies' mean size). In 189 reactions with no outer waters, ωB97M-V by Psi4 was 0.9 kJ/mol from the main method on average (1.3% of their free energies' mean size).", "runs": "The runs below include those on rival forms, whose warnings needn't apply to the forms that are used."}, "results": [{"model": "with 12 outer waters", "equation": "[Ag(C₂H₂N₃)(H₂O)] + C₂H₂N₃⁻ ⇌ [Ag(C₂H₂N₃)₂]⁻ + H₂O", "known_error": "Against 553 binding constants that were measured, or follow from measured constants, ωB97M-V's values with 12 outer waters were 2.5 powers of ten off on average (50% of their mean size), with a mean error of +1.8. The other methods' average misses were: PBE0-D3(BJ) 3.3, r²SCAN-D4 2.9, CCSD(T) 2.5 (on 131). Between like-charged cases that differ only in the ion or the ligand, the 2741 changes were off by 67% of their measured mean size, and 92% of the 1754 of a power of ten or more had the right sign. Within one oxidation state, the 2708 changes were off by 67% of their measured mean size, and 92% of the 1736 of a power of ten or more had the right sign. The check of ωB97M-V, whose marks were 2 powers of ten, 50% and 85%, was missed. For the 270 with a ligand that we class, like this one, as binding by one donor, the mean error was +0.3, with a standard deviation of 1.9. For the 16 with this case's charges, the mean error was −0.1, with a standard deviation of 2.0. For the 23 with this ion, the mean error was +0.3, with a standard deviation of 2.7. Too few have this ligand to give an error for those.", "scatter": "Independent searches of one solute's outer waters scatter by about 6 kJ/mol, which here is a standard deviation of about 1.5 in the value.", "log₁₀ K of binding": {"ωB97M-V": 5.5, "PBE0-D3(BJ)": 6.1, "r²SCAN-D4": 6.2, "CCSD(T)": 6.3}, "agreement": "The 4 methods agree in sign, and span 0.8, or 15% of ωB97M-V's value. They share the structures and the model of the water, whose errors aren't in that spread."}, {"model": "with no outer waters", "equation": "[Ag(C₂H₂N₃)(H₂O)] + C₂H₂N₃⁻ ⇌ [Ag(C₂H₂N₃)₂]⁻ + H₂O", "known_error": "Against 553 binding constants that were measured, or follow from measured constants, ωB97M-V's values with no outer waters were 9.3 powers of ten off on average (185% of their mean size), with a mean error of +9.3. The other methods' average misses were: PBE0-D3(BJ) 10.0, r²SCAN-D4 10.1, LC-ωPBE-D3(BJ) 10.4, CCSD(T) 9.1 (on 188). Between like-charged cases that differ only in the ion or the ligand, the 2741 changes were off by 121% of their measured mean size, and 93% of the 1754 of a power of ten or more had the right sign. Within one oxidation state, the 2708 changes were off by 120% of their measured mean size, and 93% of the 1736 of a power of ten or more had the right sign. The check of ωB97M-V, whose marks were 2 powers of ten, 50% and 85%, was missed. For the 270 with a ligand that we class, like this one, as binding by one donor, the mean error was +6.9, with a standard deviation of 5.1. For the 16 with this case's charges, the mean error was +8.7, with a standard deviation of 4.2. For the 23 with this ion, the mean error was +4.9, with a standard deviation of 3.1. Too few have this ligand to give an error for those.", "log₁₀ K of binding": {"ωB97M-V": 9.5, "PBE0-D3(BJ)": 10.8, "r²SCAN-D4": 11.2, "LC-ωPBE-D3(BJ)": 10.7, "CCSD(T)": 10.3}, "agreement": "The 5 methods agree in sign, and span 1.7, or 18% of ωB97M-V's value. They share the structures and the model of the water, whose errors aren't in that spread.", "in_another_continuum": {"ωB97M-V in C-PCM": 11.0}}], "free_energy's_parts_kJ_per_mol": {"ωB97M-V energy in a vacuum": -214.4, "ωB97M-V SMD solvation": 143.1, "B3LYP-D4 nuclear motion, with spin and symmetry": 17.2, "total with no outer waters": -54.2, "ωB97M-V change to the model with outer waters": 22.8, "total with 12 outer waters": -31.3}, "species": [{"species": "[Ag(C₂H₂N₃)(H₂O)]", "spin": "singlet", "coordination_number": 2, "shape": "linear", "opposite_each_other": ["H₂O and ring N (like atom 1) of C₂H₂N₃"], "bonds_to_the_centre": [{"donor": "ring N (like atom 1) of C₂H₂N₃", "B3LYP-D4_lengths_Å": [2.077], "ωB97M-V_bond_orders": [0.35]}, {"donor": "H₂O", "B3LYP-D4_lengths_Å": [2.173], "ωB97M-V_bond_orders": [0.18]}], "ωB97M-V_charges_e": {"Ag": 0.69, "C₂H₂N₃": -0.8, "H₂O": 0.1}, "most_positive_proton": {"on": "O", "ωB97M-V_charge_e": 0.44, "B3LYP-D4_bond_length_Å": 0.972}, "ωB97M-V_levels_eV": {"highest filled": -9.254, "lowest empty": 0.551}, "ωB97M-V_dipole_D": 14.18, "ωB97M-V_SMD_solvation_energy_kJ_per_mol": -120.6, "CCSD_T1_diagnostic": 0.014, "B3LYP-D4_zero_point_energy_kJ_per_mol": 191.7, "symmetry_number": 1, "searched": {"relaxations by the learned potential": 528, "constitutions ranked by DFT": 43, "forms that DFT began to relax": 14}, "other_forms": [{"form": "[Ag(C₂H₂N₃)(H₂O)]", "spin": "singlet", "shape": "linear", "donors": {"ring N (like atom 3) of C₂H₂N₃": 1, "H₂O": 1}, "free_energy_above_it_with_no_outer_waters_kJ_per_mol": {"ωB97M-V": 5.2, "PBE0-D3(BJ)": 5.6, "r²SCAN-D4": 6.7, "LC-ωPBE-D3(BJ)": 5.1}}], "forms_compared_with_outer_waters": {"about": "Each is from its own search, and as DFT left it. Their free energies are by ωB97M-V and the learned potential's vibrations, and are unsure by about 10 kJ/mol. ", "forms": [{"form": "[Ag(C₂H₂N₃)(H₂O)]", "spin": "singlet", "shape": "linear", "donors": {"ring N (like atom 1) of C₂H₂N₃": 1, "H₂O": 1}, "free_energy_kJ_per_mol": 0}, {"form": "[Ag(C₂H₂N₃)(H₂O)]", "spin": "singlet", "shape": "linear", "donors": {"ring N (like atom 3) of C₂H₂N₃": 1, "H₂O": 1}, "free_energy_kJ_per_mol": 12}]}, "its_clusters_with_outer_waters": [{"hydrogen_bonds_given_to_the_outer_waters": 2, "hydrogen_bonds_taken_from_them": 4, "ωB97M-V_charge_on_them_e": -0.09, "B3LYP-D4_bonds_to_the_centre_Å": {"ring N (like atom 1) of C₂H₂N₃": [2.087], "H₂O": [2.15]}, "ωB97M-V_chemical_potential_less_that_with_no_outer_waters_kJ_per_mol": -6.3}]}, {"species": "C₂H₂N₃⁻", "spin": "singlet", "ωB97M-V_most_negative_donor's_charge_e": -0.59, "ωB97M-V_levels_eV": {"highest filled": -8.718, "lowest empty": 1.542}, "ωB97M-V_dipole_D": 2.23, "ωB97M-V_SMD_solvation_energy_kJ_per_mol": -270.0, "CCSD_T1_diagnostic": 0.0133, "B3LYP-D4_zero_point_energy_kJ_per_mol": 122.0, "symmetry_number": 2, "searched": {"relaxations by the learned potential": 132, "constitutions ranked by DFT": 1, "forms that DFT began to relax": 1}, "its_clusters_with_outer_waters": [{"hydrogen_bonds_given_to_the_outer_waters": 0, "hydrogen_bonds_taken_from_them": 5, "ωB97M-V_charge_on_them_e": -0.41, "ωB97M-V_chemical_potential_less_that_with_no_outer_waters_kJ_per_mol": -3.3}, {"hydrogen_bonds_given_to_the_outer_waters": 0, "hydrogen_bonds_taken_from_them": 5, "ωB97M-V_charge_on_them_e": -0.39, "ωB97M-V_chemical_potential_less_that_with_no_outer_waters_kJ_per_mol": -5.6}, {"hydrogen_bonds_given_to_the_outer_waters": 0, "hydrogen_bonds_taken_from_them": 5, "ωB97M-V_charge_on_them_e": -0.4, "ωB97M-V_chemical_potential_less_that_with_no_outer_waters_kJ_per_mol": -9.1}]}, {"species": "[Ag(C₂H₂N₃)₂]⁻", "spin": "singlet", "coordination_number": 2, "shape": "linear", "bonds_to_the_centre": [{"donor": "ring N (like atom 1) of C₂H₂N₃", "B3LYP-D4_lengths_Å": [2.08, 2.08], "ωB97M-V_bond_orders": [0.31, 0.31]}], "ωB97M-V_charges_e": {"Ag": 0.62, "C₂H₂N₃, on average": -0.81}, "ωB97M-V_levels_eV": {"highest filled": -9.19, "lowest empty": 1.117}, "ωB97M-V_dipole_D": 1.95, "ωB97M-V_SMD_solvation_energy_kJ_per_mol": -216.7, "CCSD_T1_diagnostic": 0.0138, "B3LYP-D4_zero_point_energy_kJ_per_mol": 254.8, "symmetry_number": 2, "searched": {"relaxations by the learned potential": 264, "constitutions ranked by DFT": 28, "forms that DFT began to relax": 9}, "other_forms": [{"form": "[Ag(C₂H₂N₃)₂]⁻", "spin": "singlet", "shape": "linear", "donors": {"ring N (like atom 1) of C₂H₂N₃": 1, "ring N (like atom 3) of C₂H₂N₃": 1}, "free_energy_above_it_with_no_outer_waters_kJ_per_mol": {"ωB97M-V": 5.3, "PBE0-D3(BJ)": 5.5, "r²SCAN-D4": 6.4, "LC-ωPBE-D3(BJ)": 5.1}}], "B3LYP-D4_harmonic_wavenumbers_cm⁻¹": "4 36 38 121 123 191 196 197 293 664 665 695 698 884 885 888 889 984 984 1019 1020 1100 1104 1187 1188 1214 1215 1305 1306 1333 1333 1418 1420 1525 1525 3231 3231 3243 3243", "B3LYP-D4_atoms_Å": "Ag 0.000 0.000 0.000; C -0.197 3.208 -2.627; N -1.360 3.507 -1.998; C -1.447 2.529 -1.085; N -0.407 1.686 -1.148; N 0.411 2.124 -2.152; H 0.215 3.794 -3.450; H -2.257 2.412 -0.364; C 1.126 -2.906 2.742; N 0.537 -3.780 1.887; C 0.103 -2.971 0.911; N 0.405 -1.686 1.148; N 1.072 -1.640 2.341; H 1.605 -3.203 3.676; H -0.434 -3.294 0.019", "forms_compared_with_outer_waters": {"about": "Each is from its own search, and as DFT left it. Their free energies are by ωB97M-V and the learned potential's vibrations, and are unsure by about 10 kJ/mol. ", "forms": [{"form": "[Ag(C₂H₂N₃)₂]⁻", "spin": "singlet", "shape": "linear", "donors": {"ring N (like atom 1) of C₂H₂N₃": 2}, "free_energy_kJ_per_mol": 0}, {"form": "[Ag(C₂H₂N₃)₂]⁻", "spin": "singlet", "shape": "linear", "donors": {"ring N (like atom 1) of C₂H₂N₃": 1, "ring N (like atom 3) of C₂H₂N₃": 1}, "free_energy_kJ_per_mol": 23}]}, "its_clusters_with_outer_waters": [{"hydrogen_bonds_given_to_the_outer_waters": 0, "hydrogen_bonds_taken_from_them": 6, "ωB97M-V_charge_on_them_e": -0.46, "B3LYP-D4_bonds_to_the_centre_Å": {"ring N (like atom 1) of C₂H₂N₃": [2.086, 2.087]}, "ωB97M-V_chemical_potential_less_that_with_no_outer_waters_kJ_per_mol": 1.6}], "the_first_cluster's_B3LYP-D4_atoms_Å": "Ag 0.000 0.000 0.000; C 0.163 3.961 -1.235; N -1.145 3.814 -1.535; C -1.382 2.526 -1.227; N -0.287 1.917 -0.768; N 0.718 2.844 -0.770; H 0.720 4.889 -1.359; H -2.343 2.024 -1.333; C 1.443 -3.308 2.017; N 0.226 -3.861 1.831; C -0.427 -2.926 1.116; N 0.343 -1.864 0.874; N 1.554 -2.107 1.459; H 2.256 -3.783 2.564; H -1.456 -3.008 0.770; O 4.700 1.222 0.184; H 5.648 1.263 0.376; H 4.442 0.263 0.214; O 4.359 -1.425 3.934; H 4.785 -1.816 3.136; H 3.706 -0.772 3.591; O 2.851 -3.294 5.250; H 3.206 -3.306 6.151; H 3.412 -2.636 4.763; O 2.539 2.431 1.424; H 3.366 2.103 1.006; H 1.926 2.589 0.669; O 2.259 0.176 3.033; H 2.009 -0.566 2.440; H 2.311 0.969 2.448; O 3.089 1.842 -2.021; H 2.301 2.217 -1.562; H 3.754 1.730 -1.308; O -0.076 -6.203 3.206; H -0.080 -5.356 2.671; H -0.770 -6.084 3.872; O 5.589 -2.532 1.674; H 5.478 -3.494 1.646; H 5.007 -2.187 0.956; O 3.785 -1.311 0.025; H 2.994 -1.526 0.587; H 3.431 -1.254 -0.895; O 2.673 -0.826 -2.458; H 1.724 -1.014 -2.387; H 2.747 0.158 -2.354; O -2.918 5.693 -2.497; H -2.269 5.006 -2.170; H -2.855 5.653 -3.462; O 2.499 -5.944 4.358; H 1.591 -6.011 3.989; H 2.605 -5.004 4.625"}], "run_times": ["a search by a learned potential (OrbMol-v2, with a cheap continuum), with single points by B3LYP-D4 in C-PCM water in PySCF, 3 runs (3 to 14 atoms): 18 to 178 s each on 8 vCPUs (AMD EPYC).", "relaxation of the likeliest forms by B3LYP-D4 in C-PCM water, in PySCF, 3 runs (14 to 21 atoms): 299 to 645 s each on 8 vCPUs (AMD EPYC).", "a search by a learned potential (OrbMol-v2, with a cheap continuum), with single points and forces by B3LYP-D4 in C-PCM water in PySCF, 2 runs (14 to 17 atoms): 202 to 437 s each on 8 vCPUs (AMD EPYC, Intel Xeon).", "relaxation of the likeliest forms by B3LYP-D4 in C-PCM water, in PySCF, 2 runs (3 to 7 atoms): 17 to 32 s each on 4 vCPUs (AMD EPYC).", "vibrations by B3LYP-D4 in C-PCM water, in PySCF, 4 runs (3 to 11 atoms): 5 to 195 s each on 4 vCPUs (AMD EPYC).", "def2-TZVPD single points in PySCF, in four functionals in SMD water, and in ωB97M-V also in C-PCM and a vacuum, 10 runs (3 to 15 atoms): 11 to 316 s each on 4 vCPUs (AMD EPYC).", "a search for forms with more bound waters by a learned potential (OrbMol-v2, with a cheap continuum), with single points by B3LYP-D4 in C-PCM water in PySCF, 2 runs (17 to 21 atoms): 74 to 132 s each on 8 vCPUs (AMD EPYC).", "a search of outer waters by a learned potential (OrbMol-v2, with a cheap continuum), 9 runs (43 to 57 atoms): 404 to 1,168 s each on 32 vCPUs (AMD EPYC, Intel Xeon).", "relaxation with outer waters by B3LYP-D4 in C-PCM water, in PySCF, 9 runs (43 to 57 atoms): 467 to 2,077 s each on 16 vCPUs (AMD EPYC, Intel Xeon).", "def2-TZVPD single points in PySCF, in three functionals in SMD water, 6 runs (43 to 53 atoms): 516 to 1,009 s each on 16 vCPUs (AMD EPYC).", "vibrations with outer waters by B3LYP-D4 in C-PCM water, in PySCF, 7 runs (43 to 51 atoms): 1,138 to 2,119 s each on 32 vCPUs (AMD EPYC, Intel Xeon).", "a search by a learned potential (OrbMol-v2, with a cheap continuum), with single points and forces by B3LYP-D4 in C-PCM water in PySCF (21 atoms): 748 s on 16 vCPUs (AMD EPYC).", "vibrations by B3LYP-D4 in C-PCM water, in PySCF, 2 runs (15 atoms): 223 to 238 s each on 16 vCPUs (AMD EPYC).", "def2-TZVPD single points in PySCF, in three functionals in SMD water, 3 runs (51 to 57 atoms): 807 to 1,033 s each on 32 vCPUs (AMD EPYC, Intel Xeon)."]}